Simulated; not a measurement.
{"material": "amorphous Hf₀.₇B₀.₃O₁.₈₅ on monolayer WSe₂", "family": "amorphous insulators on monolayer channels", "design": {"channel": "WSe2", "host": "Hf", "guest": "B", "share": 0.3, "nitrogen": 0}, "what": "one periodic stack of amorphous Hf₀.₇B₀.₃O₁.₈₅ and monolayer WSe₂, with two interfaces", "formula": "Hf32W12B14H8O89Se24", "method": "A stack is periodic, with one perfect trigonal prismatic sheet of 12 formula units between the two faces of a film of the insulator. The film was melted and quenched alone by the learned potential PET-MAD, with every mass set to 25 u, and four hydrogens on each face, which extra anions balance (two H₂O in an oxide). Restraints kept it within 21 Å, the anions apart, and each hydrogen on an anion near its face. That potential, with D3's dispersion, laid the sheet on the film and set the stack's height. Then r²SCAN+rVV10 relaxed its atoms for up to about eight steps at Γ, and r²SCAN at one other k-point lined up the sheet and the film's middle by the potentials at their atoms. The insulator's edges are medians over 6 cells of the glass alone, which PET-MAD quenched and r²SCAN relaxed. They are from PBE0 with 1/ε∞ of exact exchange, in one snapshot of PET-MAD's zero-point and 300 K vibrations. The sheet is cut from the 2H crystal, as r²SCAN+rVV10 relaxes that. Its edges are the free sheet's in HSE06, each moved as spin–orbit coupling moves r²SCAN's. The code is our DFT code, but for the crystal, the spin–orbit shifts and the glass's ε∞, which are VASP's.", "check_against_measurements": {"summary": "This method failed its check, against 20 barriers for holes by photoemission on MoS₂ and WS₂ of one or more layers. A change of insulator was 1.31 eV off (root mean square), where 0.5 was allowed and predicting no change gives 1.28. The values were 1.0 eV off, and the worst, one each of TiO₂ and ZnO, 2.5 eV. Three changes of channel on silica were 0.95 eV off, against 0.57. Six conduction edges by internal photoemission were from 0.4 eV too low to 1.4 eV too high. These figures are from before hydrogen was tethered to the anions in the melt. The channel's gap, which the barrier for electrons subtracts, is unchecked, as are the density, the permittivity and the bonds.", "properties": {}}, "caveats": ["The barriers rest on the dipoles of the film's faces, which the potential and the assumed amount of hydrogen set, and the standard errors leave that out. The potential feels no long-range field, and nothing keeps a film unpolarised. So a stack's barriers are for the film's middle, between faces whose own can differ by 2 eV. An insulator that is grown on a sheet may meet it quite differently, and its screening of the sheet's gap isn't included.", "A stack has a gap if r²SCAN gives it over 0.3 eV at its one k-point. The others are averaged in, and the mean is unsound if they are the majority.", "By our own rule, a cell is partly crystallised if its cations' strongest Bragg peak is over half a perfect crystal's. Glassy ones have 0.15 to 0.4 of it, and some lie between.", "The hybrid's gaps of these glasses can miss those of real films by about 2 eV either way. Silica's is 9.9 eV against a measured 8.9 (Afanas'ev and Stesmans, 2000).", "The quick quench leaves defects in some films, such as molecules of water, or silicon with under four anions."], "this_stack": {"electron_barrier_ev": 1.391, "hole_barrier_ev": 3.661, "r2scan_gap_at_one_k_point_ev": 2.294}, "mean_of_all_stacks": {"electron_barrier_ev": 1.556, "hole_barrier_ev": 3.497, "percent_with_a_gap": 100.0}, "partly_crystallised": false, "strongest_bragg_peak_of_the_cations": 0.184, "closest_pair_across_without_hydrogen": {"atoms": "Se–O", "angstrom": 3.0}, "hydrogens_on_no_anion": 0, "quench_ps": 14.4, "structure_from_learned_potential": {"lattice_angstrom": [[11.424, 0.0, 0.0], [-5.712, 9.894, 0.0], [0.0, 0.0, 25.061]], "sites_fractional": [["W", 0.1574, 0.6583, 0.0683], ["Se", 0.8227, 0.324, 0.0026], ["Se", 0.8243, 0.3243, 0.1351], ["W", 0.3217, 0.9893, 0.0695], ["Se", 0.9894, 0.657, 0.0025], ["Se", 0.9907, 0.6577, 0.135], ["W", 0.1559, 0.1573, 0.0683], ["Se", 0.8226, 0.8231, 0.0023], ["Se", 0.8237, 0.8248, 0.1358], ["W", 0.3239, 0.4911, 0.0685], ["Se", 0.9895, 0.1572, 0.0019], ["Se", 0.9895, 0.1571, 0.1345], ["W", 0.4902, 0.824, 0.0691], ["Se", 0.157, 0.4909, 0.0022], ["Se", 0.1572, 0.4916, 0.134], ["W", 0.4896, 0.3246, 0.0695], ["Se", 0.1564, 0.99, 0.0023], ["Se", 0.1549, 0.9911, 0.1347], ["W", 0.6568, 0.6577, 0.0695], ["Se", 0.3242, 0.3242, 0.0022], ["Se", 0.3217, 0.3238, 0.1351], ["W", 0.8229, 0.9899, 0.0686], ["Se", 0.491, 0.658, 0.0026], ["Se", 0.4893, 0.6571, 0.1356], ["W", 0.6573, 0.157, 0.0694], ["Se", 0.3239, 0.8248, 0.0025], ["Se", 0.323, 0.8234, 0.1355], ["W", 0.823, 0.491, 0.0692], ["Se", 0.4889, 0.1556, 0.0044], ["Se", 0.4894, 0.157, 0.1355], ["W", 0.989, 0.8238, 0.0687], ["Se", 0.6566, 0.4911, 0.0033], ["Se", 0.6564, 0.4905, 0.1359], ["W", 0.9901, 0.324, 0.0685], ["Se", 0.6566, 0.9908, 0.0026], ["Se", 0.6571, 0.9904, 0.1355], ["O", 0.3477, 0.1972, 0.3255], ["O", 0.187, 0.0945, 0.5392], ["O", 0.5865, 0.0253, 0.3345], ["O", 0.2666, 0.1843, 0.4429], ["Hf", 0.2679, 0.6718, 0.6271], ["Hf", 0.6635, 0.3799, 0.5786], ["O", 0.9398, 0.3801, 0.8413], ["O", 0.0178, 0.6996, 0.3584], ["Hf", 0.956, 0.205, 0.2919], ["O", 0.7818, 0.8001, 0.6626], ["O", 0.1664, 0.1703, 0.6436], ["O", 0.4965, 0.2896, 0.7472], ["O", 0.3175, 0.3839, 0.7353], ["O", 0.1668, 0.1015, 0.7567], ["O", 0.2949, 0.2304, 0.8391], ["Hf", 0.1528, 0.9126, 0.5653], ["O", 0.3754, 0.0174, 0.3965], ["O", 0.5731, 0.2239, 0.3128], ["Hf", 0.4095, 0.3957, 0.4536], ["Hf", 0.2172, 0.8191, 0.7321], ["Hf", 0.339, 0.2285, 0.5906], ["O", 0.7392, 0.4283, 0.3664], ["O", 0.9258, 0.9945, 0.5095], ["B", 0.0562, 0.8221, 0.3805], ["Hf", 0.6858, 0.3002, 0.7537], ["Hf", 0.9436, 0.5088, 0.3796], ["Hf", 0.4711, 0.049, 0.654], ["Hf", 0.1602, 0.502, 0.4957], ["O", 0.1682, 0.6752, 0.8818], ["Hf", 0.1127, 0.572, 0.8173], ["O", 0.7601, 0.063, 0.2725], ["O", 0.3351, 0.0245, 0.7153], ["O", 0.102, 0.6516, 0.6718], ["O", 0.4957, 0.2354, 0.5352], ["Hf", 0.6544, 0.8901, 0.6244], ["Hf", 0.1637, 0.2648, 0.7907], ["O", 0.1371, 0.3076, 0.3399], ["O", 0.9996, 0.2097, 0.835], ["O", 0.4136, 0.4536, 0.3761], ["B", 0.6251, 0.7063, 0.4526], ["O", 0.8317, 0.7189, 0.7729], ["O", 0.3542, 0.8434, 0.6709], ["O", 0.1118, 0.5148, 0.4138], ["B", 0.8922, 0.5035, 0.5009], ["Hf", 0.1013, 0.1635, 0.4875], ["O", 0.9047, 0.3572, 0.3259], ["O", 0.0399, 0.0877, 0.2894], ["O", 0.01, 0.6548, 0.7775], ["O", 0.7238, 0.453, 0.7009], ["Hf", 0.3418, 0.1045, 0.7873], ["O", 0.3012, 0.9343, 0.5008], ["O", 0.5286, 0.1681, 0.8252], ["O", 0.2803, 0.5537, 0.5622], ["B", 0.2738, 0.8037, 0.5126], ["B", 0.5526, 0.7687, 0.3598], ["Hf", 0.9182, 0.4825, 0.6631], ["O", 0.2751, 0.5543, 0.6862], ["O", 0.5687, 0.9962, 0.6032], ["O", 0.0175, 0.8882, 0.6212], ["B", 0.8791, 0.0763, 0.4061], ["O", 0.2528, 0.9131, 0.8051], ["O", 0.3361, 0.8363, 0.3002], ["O", 0.8473, 0.1359, 0.3676], ["O", 0.2168, 0.7673, 0.5652], ["O", 0.7524, 0.7832, 0.4736], ["O", 0.8722, 0.3447, 0.7212], ["O", 0.262, 0.9875, 0.2521], ["O", 0.9707, 0.7682, 0.5255], ["O", 0.5536, 0.6015, 0.7129], ["Hf", 0.8977, 0.2502, 0.5773], ["O", 0.0122, 0.1045, 0.4128], ["O", 0.6228, 0.1556, 0.4413], ["B", 0.9066, 0.2457, 0.8245], ["O", 0.0293, 0.3326, 0.2323], ["O", 0.0416, 0.3959, 0.6304], ["O", 0.2209, 0.4684, 0.8101], ["O", 0.8844, 0.9883, 0.7377], ["O", 0.9802, 0.4728, 0.5253], ["B", 0.6048, 0.286, 0.8526], ["Hf", 0.1839, 0.3545, 0.667], ["O", 0.7922, 0.1721, 0.7955], ["Hf", 0.824, 0.7295, 0.5974], ["O", 0.122, 0.9401, 0.3537], ["O", 0.7822, 0.9876, 0.4399], ["O", 0.5294, 0.5993, 0.4833], ["O", 0.6556, 0.9201, 0.7036], ["Hf", 0.8144, 0.1222, 0.7167], ["O", 0.6746, 0.7653, 0.5687], ["Hf", 0.7214, 0.2293, 0.3611], ["O", 0.0406, 0.837, 0.7259], ["B", 0.6628, 0.98, 0.3074], ["O", 0.3703, 0.3764, 0.5342], ["O", 0.5174, 0.3171, 0.4249], ["O", 0.2147, 0.5913, 0.3102], ["O", 0.5988, 0.7298, 0.4023], ["O", 0.413, 0.7088, 0.3552], ["O", 0.3119, 0.0351, 0.6091], ["O", 0.7603, 0.4505, 0.5106], ["O", 0.5074, 0.2649, 0.6376], ["O", 0.7727, 0.1977, 0.5153], ["O", 0.7846, 0.3214, 0.6122], ["O", 0.944, 0.6045, 0.4597], ["B", 0.7485, 0.2298, 0.4665], ["O", 0.0604, 0.2887, 0.5295], ["Hf", 0.1598, 0.1317, 0.3512], ["Hf", 0.5243, 0.4223, 0.6907], ["O", 0.7252, 0.3805, 0.8302], ["O", 0.2702, 0.6928, 0.7698], ["Hf", 0.2471, 0.4855, 0.3696], ["O", 0.8442, 0.327, 0.4331], ["O", 0.5491, 0.7319, 0.7908], ["O", 0.2738, 0.7089, 0.4819], ["O", 0.8557, 0.5749, 0.6101], ["O", 0.5865, 0.4986, 0.2831], ["O", 0.6196, 0.5276, 0.6005], ["O", 0.5603, 0.3187, 0.8981], ["Hf", 0.0391, 0.0063, 0.6942], ["Hf", 0.4793, 0.5779, 0.5709], ["O", 0.3767, 0.4092, 0.6326], ["O", 0.6299, 0.135, 0.7078], ["Hf", 0.3808, 0.5915, 0.757], ["B", 0.8225, 0.9219, 0.4758], ["B", 0.3187, 0.7189, 0.3179], ["O", 0.4694, 0.7165, 0.6206], ["O", 0.6391, 0.8522, 0.3214], ["Hf", 0.707, 0.7842, 0.7422], ["Hf", 0.5401, 0.3744, 0.3417], ["O", 0.8422, 0.098, 0.6317], ["O", 0.2289, 0.3978, 0.4504], ["B", 0.9521, 0.7331, 0.7611], ["Hf", 0.4306, 0.1269, 0.4611], ["O", 0.0434, 0.24, 0.7223], ["Hf", 0.4039, 0.0346, 0.3219], ["O", 0.0257, 0.8327, 0.4345], ["B", 0.9764, 0.7369, 0.473], ["H", 0.0575, 0.4251, 0.241], ["H", 0.6442, 0.5697, 0.2593], ["H", 0.1942, 0.015, 0.2539], ["H", 0.2146, 0.8893, 0.2519], ["H", 0.8514, 0.3858, 0.8408], ["H", 0.4918, 0.2398, 0.9164], ["H", 0.3627, 0.2936, 0.8633], ["H", 0.214, 0.7717, 0.8748]]}, "structure_after_r2scan": {"lattice_angstrom": [[11.424, 0.0, 0.0], [-5.712, 9.894, 0.0], [0.0, 0.0, 25.061]], "sites_fractional": [["W", 0.0806, 0.6579, 0.0696], ["Se", 0.749, 0.3246, 0.0042], ["Se", 0.7481, 0.3248, 0.1376], ["W", 0.2468, 0.9905, 0.0708], ["Se", 0.9133, 0.6577, 0.0034], ["Se", 0.9145, 0.6577, 0.1368], ["W", 0.0812, 0.158, 0.0707], ["Se", 0.7474, 0.8244, 0.0038], ["Se", 0.7476, 0.8244, 0.1374], ["W", 0.2474, 0.4912, 0.0703], ["Se", 0.9143, 0.1577, 0.004], ["Se", 0.9136, 0.1565, 0.1371], ["W", 0.4146, 0.8247, 0.0704], ["Se", 0.0803, 0.4902, 0.0035], ["Se", 0.0813, 0.4932, 0.1364], ["W", 0.4145, 0.3258, 0.0704], ["Se", 0.0807, 0.9911, 0.004], ["Se", 0.0805, 0.9909, 0.1374], ["W", 0.581, 0.658, 0.0706], ["Se", 0.2473, 0.3245, 0.0036], ["Se", 0.248, 0.325, 0.1372], ["W", 0.7472, 0.9906, 0.0705], ["Se", 0.4144, 0.658, 0.0037], ["Se", 0.414, 0.6577, 0.1372], ["W", 0.5822, 0.1581, 0.0708], ["Se", 0.2481, 0.8254, 0.0037], ["Se", 0.2467, 0.823, 0.1366], ["W", 0.7475, 0.4909, 0.0704], ["Se", 0.4135, 0.157, 0.005], ["Se", 0.4149, 0.159, 0.1368], ["W", 0.914, 0.8244, 0.0705], ["Se", 0.5813, 0.4922, 0.0038], ["Se", 0.5811, 0.4914, 0.1372], ["W", 0.9147, 0.3244, 0.0709], ["Se", 0.5812, 0.9914, 0.0038], ["Se", 0.5809, 0.9909, 0.1375], ["O", 0.3654, 0.1961, 0.3253], ["O", 0.2063, 0.0958, 0.539], ["O", 0.6027, 0.0209, 0.3351], ["O", 0.2875, 0.1839, 0.4431], ["Hf", 0.2871, 0.6724, 0.6265], ["Hf", 0.684, 0.3818, 0.5787], ["O", 0.957, 0.3814, 0.8399], ["O", 0.0372, 0.6962, 0.3584], ["Hf", 0.9767, 0.2049, 0.2909], ["O", 0.7966, 0.7974, 0.6615], ["O", 0.1866, 0.1723, 0.6432], ["O", 0.5148, 0.2891, 0.7465], ["O", 0.3346, 0.3839, 0.7347], ["O", 0.1857, 0.1033, 0.7561], ["O", 0.3129, 0.2316, 0.8385], ["Hf", 0.1713, 0.9141, 0.5653], ["O", 0.3977, 0.0184, 0.3961], ["O", 0.5899, 0.2195, 0.3122], ["Hf", 0.4302, 0.396, 0.4529], ["Hf", 0.2361, 0.8198, 0.7315], ["Hf", 0.3587, 0.2304, 0.5898], ["O", 0.7575, 0.4231, 0.3659], ["O", 0.947, 0.9941, 0.5099], ["B", 0.0787, 0.8197, 0.3799], ["Hf", 0.7035, 0.2993, 0.754], ["Hf", 0.962, 0.5046, 0.3789], ["Hf", 0.4893, 0.0496, 0.6536], ["Hf", 0.1784, 0.501, 0.4948], ["O", 0.1829, 0.6703, 0.8824], ["Hf", 0.1312, 0.5733, 0.8171], ["O", 0.7783, 0.0663, 0.2733], ["O", 0.3531, 0.0253, 0.7144], ["O", 0.1215, 0.653, 0.6711], ["O", 0.5149, 0.238, 0.5344], ["Hf", 0.6723, 0.89, 0.6238], ["Hf", 0.181, 0.2658, 0.7908], ["O", 0.155, 0.3035, 0.341], ["O", 0.0146, 0.2092, 0.8332], ["O", 0.4335, 0.4544, 0.3759], ["B", 0.6467, 0.7073, 0.4514], ["O", 0.8499, 0.719, 0.7718], ["O", 0.3741, 0.8441, 0.6703], ["O", 0.1323, 0.5136, 0.413], ["B", 0.9116, 0.5037, 0.5007], ["Hf", 0.1224, 0.1654, 0.4871], ["O", 0.9241, 0.3536, 0.3255], ["O", 0.0553, 0.0819, 0.2909], ["O", 0.0286, 0.6555, 0.7764], ["O", 0.7422, 0.4532, 0.7003], ["Hf", 0.3593, 0.1045, 0.7868], ["O", 0.3201, 0.9348, 0.5003], ["O", 0.5441, 0.1667, 0.8248], ["O", 0.2992, 0.5543, 0.5615], ["B", 0.2912, 0.8037, 0.5122], ["B", 0.5716, 0.7679, 0.3587], ["Hf", 0.9366, 0.4838, 0.6633], ["O", 0.2944, 0.5555, 0.6856], ["O", 0.5874, 0.997, 0.6028], ["O", 0.0351, 0.8894, 0.6206], ["B", 0.8984, 0.0743, 0.4064], ["O", 0.2698, 0.9131, 0.8039], ["O", 0.3529, 0.8332, 0.2999], ["O", 0.8673, 0.1331, 0.3674], ["O", 0.2363, 0.7688, 0.565], ["O", 0.7742, 0.7823, 0.4729], ["O", 0.8911, 0.3452, 0.7207], ["O", 0.2813, 0.9902, 0.2501], ["O", 0.9908, 0.7675, 0.5246], ["O", 0.5719, 0.6015, 0.7122], ["Hf", 0.9176, 0.2523, 0.577], ["O", 0.0313, 0.1009, 0.4131], ["O", 0.6434, 0.1573, 0.4407], ["B", 0.9228, 0.2472, 0.8233], ["O", 0.0681, 0.336, 0.2343], ["O", 0.0619, 0.3985, 0.63], ["O", 0.2375, 0.4681, 0.8094], ["O", 0.9029, 0.9881, 0.7366], ["O", 0.9994, 0.4728, 0.5254], ["B", 0.6204, 0.2829, 0.8537], ["Hf", 0.2037, 0.3558, 0.6668], ["O", 0.8073, 0.1734, 0.7945], ["Hf", 0.8415, 0.73, 0.5965], ["O", 0.1493, 0.9382, 0.3535], ["O", 0.8022, 0.9879, 0.441], ["O", 0.5494, 0.6007, 0.4819], ["O", 0.6742, 0.9203, 0.7029], ["Hf", 0.8329, 0.1227, 0.7159], ["O", 0.6932, 0.7676, 0.5673], ["Hf", 0.7392, 0.2249, 0.3599], ["O", 0.0594, 0.8389, 0.7252], ["B", 0.68, 0.9787, 0.307], ["O", 0.389, 0.3777, 0.5335], ["O", 0.5369, 0.3174, 0.4239], ["O", 0.2363, 0.5877, 0.3088], ["O", 0.6223, 0.7321, 0.401], ["O", 0.4324, 0.7085, 0.3554], ["O", 0.3309, 0.0362, 0.6085], ["O", 0.7798, 0.4508, 0.5104], ["O", 0.527, 0.2662, 0.6369], ["O", 0.7912, 0.1985, 0.5154], ["O", 0.8053, 0.3236, 0.6121], ["O", 0.9637, 0.6033, 0.4592], ["B", 0.769, 0.2301, 0.4661], ["O", 0.0792, 0.2893, 0.529], ["Hf", 0.1771, 0.1274, 0.3509], ["Hf", 0.5435, 0.4227, 0.6906], ["O", 0.7402, 0.3782, 0.8308], ["O", 0.2873, 0.6917, 0.7691], ["Hf", 0.2663, 0.4823, 0.3689], ["O", 0.8662, 0.3252, 0.4326], ["O", 0.5667, 0.7328, 0.79], ["O", 0.2904, 0.7083, 0.4815], ["O", 0.8739, 0.576, 0.61], ["O", 0.6062, 0.4971, 0.2837], ["O", 0.6391, 0.5298, 0.599], ["O", 0.5772, 0.3113, 0.9003], ["Hf", 0.0591, 0.0088, 0.6939], ["Hf", 0.4976, 0.5788, 0.57], ["O", 0.3968, 0.4108, 0.632], ["O", 0.6482, 0.1357, 0.707], ["Hf", 0.3979, 0.5914, 0.7568], ["B", 0.8435, 0.9214, 0.4762], ["B", 0.3379, 0.7166, 0.3173], ["O", 0.4884, 0.7164, 0.6204], ["O", 0.656, 0.8498, 0.3193], ["Hf", 0.7241, 0.7837, 0.7417], ["Hf", 0.5587, 0.3702, 0.341], ["O", 0.8612, 0.0998, 0.6315], ["O", 0.2481, 0.3957, 0.4503], ["B", 0.9709, 0.7344, 0.7603], ["Hf", 0.4501, 0.1261, 0.4606], ["O", 0.0616, 0.2397, 0.7215], ["Hf", 0.4184, 0.0308, 0.3211], ["O", 0.0476, 0.832, 0.4338], ["B", 0.997, 0.736, 0.4722], ["H", 0.1146, 0.432, 0.2409], ["H", 0.6452, 0.583, 0.2663], ["H", 0.2158, 0.0206, 0.2475], ["H", 0.2339, 0.8937, 0.2434], ["H", 0.869, 0.3876, 0.8414], ["H", 0.5046, 0.2321, 0.9172], ["H", 0.376, 0.2894, 0.8654], ["H", 0.232, 0.7681, 0.8823]]}, "definitions": "The barrier for holes is the channel's valence edge less the insulator's, and that for electrons is the insulator's conduction edge less the channel's. By our own rule, the glass's valence edge passes over one filled level for every 20 anions, which in oxides usually puts it 0.2 to 0.7 eV under the highest, and with nitrogen can put it further. Its conduction edge passes over up to as many empty levels that are spread over fewer than ten atoms.", "run_times": ["r²SCAN and HSE06 on the channel in our DFT code, 2 runs (3 to 12 atoms): 24 to 45 s each on 16 vCPUs (AMD EPYC, Intel Xeon).", "melt, quench and vibrations of the glass with PET-MAD, 6 runs (114 atoms): 2,538 to 2,713 s each on 4 vCPUs (AMD EPYC).", "r²SCAN relaxation of the glass in our DFT code, 6 runs (114 atoms): 170 to 969 s each on 16 vCPUs (AMD EPYC, Intel Xeon).", "levels of the glass in our DFT code, once with HSE06 and twice with dielectric-dependent PBE0, 6 runs (114 atoms): 505 to 909 s each on 16 vCPUs (AMD EPYC, Intel Xeon).", "melt and quench of the film with PET-MAD, 16 runs (143 atoms): 2,099 to 2,759 s each on 4 vCPUs (AMD EPYC).", "relaxation of the sheet on the film with PET-MAD and D3, 16 runs (179 atoms): 391 to 828 s each on 4 vCPUs (AMD EPYC, Intel Xeon).", "r²SCAN+rVV10 relaxation of the stack in our DFT code, 16 runs (179 atoms): 109 to 521 s each on 16 vCPUs (AMD EPYC, Intel Xeon)."]}